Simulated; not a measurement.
{"formula": "Ti4CrRh3", "space_group": "P4/mmm", "property": "plasma frequency and Fermi velocity", "method": {"name": "r²SCAN", "program": "The DFT code and BoltzTraP2 26.3.1", "known_error": "In our tests on 28 metals, its plasma frequencies missed the measured ones by 13% in the median and were mostly too high, most of all in the magnets Fe and FeSn, at 1.7 and 2.6 times the measured."}, "notes": ["BoltzTraP2 interpolated the bands from 2783 irreducible k-points. The sums over the Fermi surface are at 300 K, without spin–orbit coupling. The plasma frequency is Drude's, unscreened. All electrons are taken to have one mean free path λ, which isn't calculated. Correlations that make electrons heavier are left out.", "These are the figures of the magnetic order that is given, and can change much with that order.", "The remaining notes are on the crystal's structure and ground state.", "r²SCAN puts the magnetic metals Cr, Fe and Co too low in energy beside many of their compounds, so one that has been made can seem unstable, most of all where that element is among its competing phases.", "r²SCAN can give a metal moments that are too large, or that the real one lacks, and can choose the wrong order."], "caution": "The crystal's structure or ground state is in some doubt; see the notes after the results.", "structure": {"cell": {"a": 3.085, "c": 12.2}, "sites": [["Ti", "2g", 0, 0, 0.1186], ["Ti", "2g", 0, 0, 0.3737], ["Cr", "1c", 0.5, 0.5, 0], ["Rh", "1d", 0.5, 0.5, 0.5], ["Rh", "2h", 0.5, 0.5, 0.2525]], "relaxed_in": "r²SCAN", "starting_structure": "a guess, made by putting other elements into a known structure and scaling its cell"}, "values": {"plasma_frequency_eV": 4.05, "rms_fermi_velocity_1e5_m_per_s": 3.4, "resistivity_times_mean_free_path_1e-16_ohm_m2": 10.7, "lowest_plasma_frequency_eV": 2.6, "highest_plasma_frequency_eV": 4.61, "resistivity_times_mean_free_path_along_best_axis_1e-16_ohm_m2": 8.4, "resistivity_times_mean_free_path_along_worst_axis_1e-16_ohm_m2": 24.4, "spin_polarisation_of_current_percent": -4}, "ground_state": {"method": "r²SCAN", "program": "dft", "energy_above_hull_meV_per_atom": 32, "magnetic_order": "ferromagnetic", "kind_of_order_is_decided_in_this_method": false}, "notes_on_the_results": {"notes": ["The plasma frequency is 4.61 eV in the ab plane and 2.60 along c, with a root mean square of 4.05.", "The resistivity times λ is 8.40 × 10⁻¹⁶ Ω m² in the ab plane and 24.4 along c, with a harmonic mean of 10.7.", "The mean plasma frequency is 2.81 eV for the majority spin and 2.92 eV for the minority spin, which add in squares. In these sums the two spins have 0.32 and 0.47 states per eV and atom, with root-mean-square velocities of 3.72 and 3.17 × 10⁵ m/s. With one relaxation time, the current's spin polarisation is 4%, in favour of the minority spin.", "The remaining notes are on the crystal's structure and ground state.", "The magnetic order is undecided, since the lowest states are too close to rank with confidence."]}, "run_times": {"this_property": ["r²SCAN single point with band energies, 14 runs (8 atoms, 784 k-points, spin-polarised): from 16 s (bands at 84 k-points) to 32 s (bands at 557 k-points) on 16 vCPUs (AMD EPYC), summing to 6.0 min.", "BoltzTraP2, band interpolation and Boltzmann transport, 5 runs (8 atoms): from 8 s (17 bands, 84 irreducible k-points) to 86 s (18 bands, 2,783 irreducible k-points) on 4 vCPUs (AMD EPYC), summing to 2.1 min.", "Together these used 1.8 vCPU-hours."]}}